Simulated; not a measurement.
{"formula": "W6Co6C", "space_group": "Fd-3m", "property": "relaxed structure and formation energy", "method": {"name": "r²SCAN", "program": "dft", "known_error": "On magnetic metals in our tests, it missed measured formation enthalpies by 0.08 eV per atom and volumes by 2% on average. Its competing phases and elements may have used one too. Put on one zero, their energies agreed within 0.13 meV per atom in nine of ten, but about one magnetic run in fifty ended in another state."}, "notes": ["A learned potential took the relaxation's first steps, and DFT finished it. No distortion of lower symmetry was looked for, except any that an order of spins or orbitals brings, so the crystal may be unstable against one.", "The values with spin–orbit coupling rest on a further run, with no atom moved and the spins started along c. All the others leave it out.", "The hull is built from a list of measured and predicted phases of these elements, in the same method. Most of those were relaxed by a learned potential and then loosely by DFT, which in a few left the potential's cell as it was.", "In our tests the cohesive energies of 22 transition metals missed by 0.4 eV per atom on average, and a compound carries its elements' errors in proportion.", "The states at the Fermi level are averaged over about 0.1 eV.", "A label such as Co1 counts that element's sites, in the structure's order.", "Our list of phases has no other structure of this formula, so none was compared.", "r²SCAN puts the magnetic metals Cr, Fe and Co too low in energy beside many of their compounds, so one that has been made can seem unstable, most of all where that element is among its competing phases. In our tests, the formation energies of CoSb, Co₂P, Zr₂Co, HfCo₂, FeGe, FeSi and Cr₃Si lay about 0.1 to 0.2 eV per atom above measured ones, but those of Pt's alloys with Cr or Fe (CrPt₃, FePt, FePt₃ and Fe₃Pt) lay about as far below.", "r²SCAN can give a metal moments that are too large, or that the real one lacks, and can choose the wrong order."], "structure": {"origin_choice": 2, "cell": {"a": 10.887}, "sites": [["W", "48f", 0.4278, 0.125, 0.125], ["Co", "16c", 0, 0, 0], ["Co", "32e", 0.2051, 0.2051, 0.2051], ["C", "8b", 0.375, 0.375, 0.375]], "relaxed_in": "r²SCAN", "before_relaxation": {"source": "a calculated one from the Open Quantum Materials Database", "space_group": "Fd-3m", "origin_choice": 2, "cell": {"a": 10.892}, "sites": [["W", "48f", 0.4253, 0.125, 0.125], ["Co", "16c", 0, 0, 0], ["Co", "32e", 0.208, 0.208, 0.208], ["C", "8b", 0.375, 0.375, 0.375]]}}, "values": {"formation_energy_eV_per_atom": 0.013, "energy_above_hull_meV_per_atom": 40, "cohesive_energy_eV_per_atom": 6.43, "band_gap_eV": 0.0, "states_at_fermi_level_per_eV_per_atom": 0.73, "unenhanced_sommerfeld_coefficient_mJ_per_K2_per_mol_of_atoms": 1.73, "density_g_per_cm3": 15.12, "volume_Å3_per_atom": 12.41, "magnetic_order": "ferromagnetic", "kind_of_order_is_decided_in_this_method": true, "net_moment_μB_per_formula_unit": 9.57, "formation_energy_with_spin_orbit_eV_per_atom": 0.023, "band_gap_with_spin_orbit_eV": 0.0, "states_at_fermi_level_with_spin_orbit_per_eV_per_atom": 0.76, "dimensions_of_bonding": 3, "is_polar": false, "nearest_neighbours_Å": {"W–C": 2.15, "Co–Co": 2.34}, "neighbours": {"W": "1 C at 2.15 Å, 6 Co (2 at 2.63, 2 at 2.72 and 2 at 2.73 Å) and 8 W (4 at 2.84 and 4 at 3.04 Å)", "Co1": "6 Co at 2.34 Å and 6 W at 2.73 Å [icosahedron]", "Co2": "6 Co (3 at 2.34 and 3 at 2.47 Å) and 6 W (3 at 2.63 and 3 at 2.72 Å) [icosahedron]", "C": "6 W at 2.15 Å [CW₆ octahedron]"}, "lowest_mixture_of_other_formulas": [{"formula": "Co", "share_of_atoms": 0.462}, {"formula": "W", "share_of_atoms": 0.385}, {"formula": "WC", "space_group": "P-6m2", "share_of_atoms": 0.154, "formation_energy_eV_per_atom": -0.177, "structure_is_from": "the Materials Project"}], "energy_above_that_mixture_meV_per_atom": 40}, "notes_on_the_results": {"notes": ["The formation energy is relative to bcc W, ferromagnetic fcc Co (lower in r²SCAN than its usual form) and graphite.", "The relaxed crystal is itself among the listed phases, one built by analogy with a form of Mo₆Co₆C."]}, "run_times": {"relaxation_and_ground_state": ["The learned potential PET-OMat, first guess at the structure, which DFT may not use (26 atoms): 9 s on 4 vCPUs (AMD EPYC).", "r²SCAN single point, 4 runs (26 atoms): from 12 s (5×5×5 k-mesh, light settings) to 39 s (5×5×5 k-mesh, spin-polarised, light settings) on 4 vCPUs (AMD EPYC), summing to 86 s.", "r²SCAN single point, 9 runs (spin-polarised): from 13 s (26 atoms, 6×6×6 k-mesh, light settings) to 2.2 min (26 atoms, 7×7×7 k-mesh) on 16 vCPUs (AMD EPYC), summing to 8.8 min.", "r²SCAN relaxation, 4 runs (26 atoms, 5×5×5 k-mesh, spin-polarised): from 22 s (5 steps) to 95 s (6 steps) on 16 vCPUs (AMD EPYC), summing to 3.9 min.", "r²SCAN single point, with its SCF unconverged (26 atoms, 5×5×5 k-mesh, spin-polarised, light settings): 3.9 min on 4 vCPUs (AMD EPYC).", "r²SCAN single point, 2 runs (26 atoms, 5×5×5 k-mesh, spin-polarised, light settings): 1.7 to 5.8 min each on 16 vCPUs (AMD EPYC).", "r²SCAN single point with band energies (26 atoms, 7×7×7 k-mesh, bands at 47 k-points, spin-polarised): 31 s on 16 vCPUs (AMD EPYC).", "r²SCAN single point with density of states (26 atoms, 4×4×4 k-mesh, 8×8×8 k-mesh for the density of states, spin-polarised): 19 s on 16 vCPUs (AMD EPYC).", "r²SCAN+SOC single point with density of states (26 atoms, 4×4×4 k-mesh, 8×8×8 k-mesh for the density of states): 12 min on 16 vCPUs (AMD EPYC).", "Together these used 9.1 vCPU-hours."]}}